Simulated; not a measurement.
{"formula": "ScMn2Ga5", "space_group": "I4/mmm", "property": "relaxed structure and formation energy", "method": {"name": "r²SCAN", "program": "dft", "known_error": "On magnetic metals in our tests, it missed measured formation enthalpies by 0.08 eV per atom and volumes by 2% on average. Its competing phases and elements may have used any of our builds. Put on one zero, their energies agreed within 0.13 meV per atom in nine of ten, but about one magnetic run in fifty ended in another state."}, "notes": ["A learned potential took the relaxation's first steps, and DFT finished it. No distortion of lower symmetry was looked for, except any that an order of spins or orbitals brings, so the crystal may be unstable against one.", "The hull is built from a list of measured and predicted phases of these elements, in the same method. Most of those were relaxed by a learned potential and then loosely by DFT, which in a few left the potential's cell as it was.", "In our tests the cohesive energies of 22 transition metals missed by 0.4 eV per atom on average, and a compound carries its elements' errors in proportion.", "The states at the Fermi level are averaged over about 0.1 eV.", "A label such as Ga1 counts that element's sites, in the structure's order.", "The formation energy is relative to hcp Sc (ferromagnetic in r²SCAN, unlike the real metal; the moments lower that metal by about 40 meV per Sc atom), antiferromagnetic δ-Mn (lower in r²SCAN than its usual form) and α-Ga.", "Our list of phases has no other structure of this formula, so none was compared.", "r²SCAN can give a metal moments that are too large, or that the real one lacks, and can choose the wrong order."], "structure": {"cell": {"a": 3.974, "c": 15.739}, "sites": [["Sc", "2a", 0, 0, 0], ["Mn", "4e", 0, 0, 0.2416], ["Ga", "2b", 0, 0, 0.5], ["Ga", "8g", 0, 0.5, 0.1354]], "relaxed_in": "r²SCAN", "before_relaxation": {"source": "a calculated one from the Alexandria database", "space_group": "I4/mmm", "cell": {"a": 3.936, "c": 15.829}, "sites": [["Sc", "2a", 0, 0, 0], ["Mn", "4e", 0, 0, 0.2431], ["Ga", "2b", 0, 0, 0.5], ["Ga", "8g", 0, 0.5, 0.139]]}}, "values": {"formation_energy_eV_per_atom": -0.369, "energy_above_hull_meV_per_atom": 6, "cohesive_energy_eV_per_atom": 3.45, "band_gap_eV": 0.0, "states_at_fermi_level_per_eV_per_atom": 0.3, "unenhanced_sommerfeld_coefficient_mJ_per_K2_per_mol_of_atoms": 0.7, "density_g_per_cm3": 6.73, "volume_Å3_per_atom": 15.54, "magnetic_order": "antiferromagnetic", "kind_of_order_is_decided_in_this_method": true, "net_moment_μB_per_formula_unit": 0.0, "dimensions_of_bonding": 3, "is_polar": false, "nearest_neighbours_Å": {"Mn–Ga": 2.6, "Sc–Ga": 2.81}, "neighbours": {"Sc": "12 Ga (4 at 2.81 and 8 at 2.91 Å) [cuboctahedron]", "Mn": "8 Ga (4 at 2.60 and 4 at 2.77 Å) and 4 Mn at 2.82 Å [cuboctahedron]", "Ga1": "4 Sc at 2.81 Å and 8 Ga at 2.91 Å [cuboctahedron]", "Ga2": "4 Mn (2 at 2.60 and 2 at 2.77 Å), 6 Ga (4 at 2.81 and 2 at 2.91 Å) and 2 Sc at 2.91 Å [cuboctahedron]"}, "shortest_distances_of_other_pairs_Å": {"Sc–Mn": 3.8, "Sc–Sc": 3.97}, "lowest_mixture_of_other_formulas": [{"formula": "MnGa", "space_group": "P4/mmm", "share_of_atoms": 0.5, "formation_energy_eV_per_atom": -0.236, "structure_is_from": "the Materials Project"}, {"formula": "ScGa3", "space_group": "Pm-3m", "share_of_atoms": 0.5, "formation_energy_eV_per_atom": -0.513, "structure_is_from": "the Materials Project"}], "energy_above_that_mixture_meV_per_atom": 6}, "notes_on_the_results": {"notes": ["The relaxed crystal is itself among the listed phases, one from Alexandria.", "Its electrons could fill whole bands, but these overlap the next by at least 1.68 eV."]}, "run_times": {"relaxation_and_ground_state": ["The learned potential PET-OMat, first guess at the structure, which DFT may not use (8 atoms): 9 s on 4 vCPUs (AMD EPYC).", "r²SCAN single point, 16 runs (spin-polarised): from 7 s (8 atoms, 400 k-points, light settings) to 87 s (32 atoms, 128 k-points, light settings) on 4 vCPUs, summing to 9.5 min.", "r²SCAN relaxation, 2 runs (spin-polarised): 26 s (8 atoms, 400 k-points, 6 steps) and 33 s (16 atoms, 196 k-points, 4 steps) on 4 vCPUs (Intel Xeon).", "r²SCAN relaxation (32 atoms, 96 k-points, spin-polarised, 5 steps): 47 s on 16 vCPUs (AMD EPYC).", "r²SCAN single point, 2 runs (8 atoms, 243 k-points, spin-polarised, light settings): 19 to 29 s each on 4 vCPUs.", "r²SCAN single point with band energies (16 atoms, 392 k-points, bands at 111 k-points, spin-polarised): 27 s on 16 vCPUs (AMD EPYC).", "Together these used 65 vCPU-minutes."]}}